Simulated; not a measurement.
{"formula": "CsCl", "space_group": "Pm-3m", "property": "relaxed structure and ground state", "method": {"name": "r²SCANh", "program": "dft", "in_general": "The crystal is relaxed with density functional theory in a plane-wave PAW code, using r²SCANh, a hybrid of r²SCAN with a tenth of exact exchange, with spin. DFT starts from a learned potential's guess (PET-MAD or PET-OMat) where that lies near the starting structure, and from the starting structure too where the guess goes far. A few collinear magnetic orders are tried wherever a moment survives, and the relaxation keeps the starting symmetry unless such an order lowers it. All this is at 0 K, for perfectly ordered crystals, without zero-point energy, spin–orbit coupling, a Hubbard U or long-range dispersion forces. Here r²SCAN relaxes each crystal first and searches its magnetic orders. r²SCANh then relaxes it again on a coarser k-mesh, and its energy is corrected to the usual mesh by the change that r²SCAN shows between the two. That leaves an error of about 2 meV per atom in an insulator, and up to 20 in a metal. Where both functionals give a crystal no moments and a gap of over 0.15 eV, and r²SCAN shows that the coarser mesh displaces its structure, that is corrected in the same way."}, "values": {"volume_Å3_per_atom": 35.37, "density_g_per_cm3": 3.95, "formation_energy_eV_per_atom": -2.258, "band_gap_eV": 6.63, "least_direct_gap_eV": 6.63, "magnetic_order": "none"}, "structure": {"cell": {"a": 4.136}, "sites": [["Cs", "1a", 0, 0, 0], ["Cl", "1b", 0.5, 0.5, 0.5]], "relaxed_in": "r²SCANh", "starting_structure": "a measured one from the Crystallography Open Database", "before_relaxation": {"space_group": "Pm-3m", "cell": {"a": 4.115}, "sites": [["Cs", "1a", 0, 0, 0], ["Cl", "1b", 0.5, 0.5, 0.5]]}}, "measured": ["Measured at an unlisted temperature: a = 4.123 Å (Wyckoff, Crystal Structures, volume 1, 1963; COD 9008789). The relaxed volume is 0.9% larger.", "The calculation began from the structure of COD 9009743 (the Crystallography Open Database).", "That cell is probably in kX units, and so 0.2% too short, which makes its volume 0.6% too small."], "notes_on_the_results": {"notes": ["Relaxed CsCl: space group Pm-3m, 2 atoms in the primitive cell, 35.37 Å³ per atom, 3.95 g/cm³", "Neighbours: Cs has 8 Cl at 3.58 Å [CsCl₈ cube]. Cl has 8 Cs at 3.58 Å.", "Formation energy: −2.258 eV per atom, from bcc Cs (space group Im-3m) and Cl₂ molecules.", "Magnetism: no moments.", "r²SCAN had relaxed the crystal to 35.49 Å³ per atom.", "Band gap (r²SCANh): 6.63 eV, direct, at Γ. On this structure r²SCAN's gap is 5.91 eV, and direct."]}, "run_times": {"this_calculation": ["r²SCAN single point, 3 runs (2 atoms): from 2 s (54 k-points) to 4 s (9×9×9 k-mesh) on 4 vCPUs (Intel Xeon), summing to 9 s.", "r²SCAN relaxation, 2 runs (2 atoms): 2 s (128 k-points, 4 steps) and 3 s (9×9×9 k-mesh, 2 steps) on 4 vCPUs (Intel Xeon 6975P-C).", "r²SCANh relaxation (2 atoms, 54 k-points, 4 steps): 31 s on 16 vCPUs (Intel Xeon).", "r²SCAN single point with band energies, 2 runs (2 atoms, 128 k-points): 2 s (bands at 2 k-points) and 4 s (bands at 48 k-points) on 4 vCPUs (Intel Xeon).", "r²SCANh single point with band energies (2 atoms, 5×5×5 k-mesh, bands at 2 k-points): 6 s on 16 vCPUs (Intel Xeon).", "Together these used 11 vCPU-minutes."]}}